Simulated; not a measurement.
{"formula": "NaAgCl5", "space_group": "C2/c", "property": "band gap", "method": {"name": "HSE06, without phonons or spin–orbit coupling", "program": "dft", "known_error": "In our tests HSE06 closed several narrow gaps, of up to 0.3 eV, and an optical one of 0.75 eV. A zero can also be false where the real crystal has a lower symmetry."}, "notes": ["The calculation keeps the crystal's symmetry, so it could miss a gap that needs orbitals or charges to order, or atoms to pair."], "caution": "The crystal's structure or ground state is in some doubt; see the notes after the results.", "values": {"band_gap_eV": 0.0}, "structure": {"cell": {"a": 9.877, "b": 12.016, "c": 7.554, "beta": 114.98}, "sites": [["Na", "4e", 0, 0.052, 0.25], ["Ag", "4c", 0.25, 0.25, 0], ["Cl", "4e", 0, 0.7123, 0.25], ["Cl", "8f", 0.1803, 0.069, 0.0617], ["Cl", "8f", 0.2544, 0.169, 0.5429]], "relaxed_in": "r²SCAN+rVV10", "starting_structure": "a calculated one from the Alexandria database"}, "ground_state": {"method": "r²SCAN+rVV10", "program": "dft", "energy_above_hull_meV_per_atom": 83, "band_gap_eV": 0.0, "magnetic_order": "none"}, "notes_on_the_results": {"notes": ["The valence and conduction bands overlap, by at least 0.19 eV.", "The remaining notes are on the crystal's structure and ground state.", "The crystal's relaxation moved far from the starting structure.", "Started from a learned potential's guess instead, DFT relaxes the crystal into another form, with space group C2/c and 26.43 Å³ per atom, which is 14 meV per atom lower.", "Another structure of this formula, one from Alexandria in space group C2/c too but with its atoms arranged differently, lies 14 meV per atom below the crystal.", "The ground state's bands, in r²SCAN+rVV10, touch or overlap only slightly, and that functional can close a real gap."]}, "run_times": {"this_property": ["HSE06 single point with band energies (14 atoms, 36 k-points, bands at 7 k-points): 54 s on 16 vCPUs (Intel Xeon).", "HSE06 single point (14 atoms, 36 k-points): 31 s on 16 vCPUs (Intel Xeon).", "Together these used 23 vCPU-minutes."]}}